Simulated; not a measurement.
{"material": "amorphous Ga₀.₉Si₀.₁O₁.₅₅ on monolayer MoTe₂", "family": "amorphous insulators on monolayer channels", "design": {"channel": "MoTe2", "host": "Ga", "guest": "Si", "share": 0.1, "nitrogen": 0}, "what": "one periodic stack of amorphous Ga₀.₉Si₀.₁O₁.₅₅ and monolayer MoTe₂, with two interfaces", "formula": "Ga60Mo12H8O108Si7Te24", "method": "A stack is periodic, with one perfect trigonal prismatic sheet of 12 formula units between the two faces of a film of the insulator. The film was melted and quenched alone by the learned potential PET-MAD, with every mass set to 25 u, and four hydrogens on each face, which extra anions balance (two H₂O in an oxide). Restraints kept it within 21 Å, the anions apart, and each hydrogen on an anion near its face. That potential, with D3's dispersion, laid the sheet on the film and set the stack's height. Then r²SCAN+rVV10 relaxed its atoms for up to about eight steps at Γ, and r²SCAN at one other k-point lined up the sheet and the film's middle by the potentials at their atoms. The insulator's edges are medians over 6 cells of the glass alone, which PET-MAD quenched and r²SCAN relaxed. They are from PBE0 with 1/ε∞ of exact exchange, in one snapshot of PET-MAD's zero-point and 300 K vibrations. The sheet is cut from the 2H crystal, as r²SCAN+rVV10 relaxes that. Its edges are the free sheet's in HSE06, each moved as spin–orbit coupling moves r²SCAN's. The code is our DFT code, but for the crystal, the spin–orbit shifts and the glass's ε∞, which are VASP's.", "check_against_measurements": {"summary": "This method failed its check, against 20 barriers for holes by photoemission on MoS₂ and WS₂ of one or more layers. A change of insulator was 1.31 eV off (root mean square), where 0.5 was allowed and predicting no change gives 1.28. The values were 1.0 eV off, and the worst, one each of TiO₂ and ZnO, 2.5 eV. Three changes of channel on silica were 0.95 eV off, against 0.57. Six conduction edges by internal photoemission were from 0.4 eV too low to 1.4 eV too high. These figures are from before hydrogen was tethered to the anions in the melt. The channel's gap, which the barrier for electrons subtracts, is unchecked, as are the density, the permittivity and the bonds.", "properties": {}}, "caveats": ["The barriers rest on the dipoles of the film's faces, which the potential and the assumed amount of hydrogen set, and the standard errors leave that out. The potential feels no long-range field, and nothing keeps a film unpolarised. So a stack's barriers are for the film's middle, between faces whose own can differ by 2 eV. An insulator that is grown on a sheet may meet it quite differently, and its screening of the sheet's gap isn't included.", "A stack has a gap if r²SCAN gives it over 0.3 eV at its one k-point. The others are averaged in, and the mean is unsound if they are the majority.", "By our own rule, a cell is partly crystallised if its cations' strongest Bragg peak is over half a perfect crystal's. Glassy ones have 0.15 to 0.4 of it, and some lie between.", "The hybrid's gaps of these glasses can miss those of real films by about 2 eV either way. Silica's is 9.9 eV against a measured 8.9 (Afanas'ev and Stesmans, 2000).", "The quick quench leaves defects in some films, such as molecules of water, or silicon with under four anions."], "this_stack": {"electron_barrier_ev": 0.246, "hole_barrier_ev": 3.545, "r2scan_gap_at_one_k_point_ev": 1.252}, "mean_of_all_stacks": {"electron_barrier_ev": -0.039, "hole_barrier_ev": 3.83, "percent_with_a_gap": 93.75}, "partly_crystallised": false, "strongest_bragg_peak_of_the_cations": 0.286, "closest_pair_across_without_hydrogen": {"atoms": "Te–O", "angstrom": 2.99}, "hydrogens_on_no_anion": 0, "oxygens_with_two_or_more_hydrogens": 0, "silicons_with_under_four_anions": 0, "quench_ps": 15.0, "structure_from_learned_potential": {"lattice_angstrom": [[12.271, 0.0, 0.0], [-6.135, 10.627, 0.0], [0.0, 0.0, 26.973]], "sites_fractional": [["Mo", 0.1858, 0.6896, 0.064], ["Te", 0.8535, 0.3565, 0.9973], ["Te", 0.8531, 0.3574, 0.1305], ["Mo", 0.3514, 0.022, 0.0639], ["Te", 0.0208, 0.6896, 0.9968], ["Te", 0.0182, 0.6899, 0.1301], ["Mo", 0.1848, 0.1886, 0.0639], ["Te", 0.8523, 0.8566, 0.9973], ["Te", 0.8539, 0.8571, 0.1308], ["Mo", 0.3541, 0.5236, 0.0646], ["Te", 0.0191, 0.1892, 0.9966], ["Te", 0.0188, 0.189, 0.1305], ["Mo", 0.5186, 0.8578, 0.065], ["Te", 0.1866, 0.5218, 0.998], ["Te", 0.1855, 0.5206, 0.1294], ["Mo", 0.5206, 0.3572, 0.0644], ["Te", 0.1858, 0.0228, 0.9965], ["Te", 0.1851, 0.0223, 0.1304], ["Mo", 0.6868, 0.6907, 0.065], ["Te", 0.3517, 0.3564, 0.9985], ["Te", 0.353, 0.3554, 0.1305], ["Mo", 0.8526, 0.0233, 0.0639], ["Te", 0.5203, 0.6926, 0.9991], ["Te", 0.5198, 0.6905, 0.1313], ["Mo", 0.6866, 0.1905, 0.064], ["Te", 0.352, 0.8552, 0.9972], ["Te", 0.3509, 0.8562, 0.1312], ["Mo", 0.8533, 0.5238, 0.0638], ["Te", 0.5186, 0.1889, 0.9974], ["Te", 0.519, 0.1893, 0.1302], ["Mo", 0.0192, 0.8563, 0.0634], ["Te", 0.6871, 0.5249, 0.9977], ["Te", 0.6872, 0.5233, 0.131], ["Mo", 0.0187, 0.3547, 0.0637], ["Te", 0.6847, 0.0224, 0.9974], ["Te", 0.6866, 0.0245, 0.1307], ["Ga", 0.9787, 0.4042, 0.4712], ["Ga", 0.0148, 0.614, 0.7502], ["O", 0.3768, 0.3878, 0.3298], ["Ga", 0.7715, 0.2104, 0.5805], ["Ga", 0.197, 0.9898, 0.625], ["O", 0.0612, 0.1634, 0.3605], ["Ga", 0.2604, 0.9183, 0.5312], ["O", 0.1889, 0.6144, 0.6052], ["O", 0.7534, 0.1131, 0.7132], ["O", 0.3657, 0.6003, 0.732], ["O", 0.8858, 0.6744, 0.3391], ["O", 0.1721, 0.117, 0.6614], ["Ga", 0.0254, 0.0063, 0.3371], ["O", 0.9917, 0.5983, 0.6845], ["O", 0.8716, 0.9026, 0.3146], ["O", 0.0675, 0.6039, 0.3269], ["Ga", 0.3259, 0.6392, 0.8846], ["O", 0.1275, 0.502, 0.7275], ["Ga", 0.1152, 0.7131, 0.8612], ["O", 0.6481, 0.1544, 0.3629], ["O", 0.479, 0.8107, 0.5393], ["O", 0.803, 0.6707, 0.663], ["O", 0.3483, 0.7277, 0.3033], ["O", 0.1514, 0.6655, 0.2228], ["O", 0.9693, 0.3688, 0.879], ["O", 0.7388, 0.4709, 0.715], ["Ga", 0.6513, 0.0998, 0.7647], ["Ga", 0.8305, 0.649, 0.8181], ["O", 0.3995, 0.804, 0.7804], ["Ga", 0.1036, 0.3466, 0.7391], ["Ga", 0.1509, 0.2553, 0.6448], ["O", 0.1995, 0.1021, 0.3142], ["Ga", 0.049, 0.7361, 0.3567], ["O", 0.6767, 0.5864, 0.3045], ["O", 0.8607, 0.0081, 0.5292], ["Ga", 0.41, 0.1071, 0.7682], ["Ga", 0.8619, 0.8534, 0.5147], ["O", 0.6102, 0.0031, 0.8192], ["Ga", 0.8848, 0.0683, 0.7099], ["Si", 0.604, 0.4302, 0.5736], ["O", 0.9363, 0.3247, 0.3602], ["Ga", 0.5799, 0.3158, 0.8459], ["Ga", 0.7735, 0.7421, 0.3342], ["O", 0.499, 0.0418, 0.7301], ["O", 0.4492, 0.1634, 0.8326], ["Ga", 0.8445, 0.5445, 0.6441], ["Ga", 0.2234, 0.4047, 0.5365], ["Ga", 0.815, 0.9596, 0.5959], ["O", 0.3206, 0.335, 0.5105], ["Si", 0.7458, 0.4036, 0.7642], ["O", 0.5923, 0.7795, 0.81], ["O", 0.4972, 0.4977, 0.4261], ["Ga", 0.0825, 0.4815, 0.3594], ["Ga", 0.0595, 0.8894, 0.4472], ["O", 0.2543, 0.7422, 0.6884], ["O", 0.6972, 0.4604, 0.8101], ["O", 0.1435, 0.671, 0.7952], ["O", 0.2688, 0.9465, 0.7574], ["O", 0.8933, 0.4551, 0.781], ["O", 0.3997, 0.0492, 0.3691], ["O", 0.9278, 0.6048, 0.8643], ["O", 0.879, 0.9594, 0.6616], ["O", 0.8415, 0.5512, 0.2515], ["Ga", 0.7759, 0.311, 0.3732], ["O", 0.516, 0.9073, 0.362], ["O", 0.5106, 0.386, 0.8908], ["O", 0.6873, 0.4352, 0.6198], ["O", 0.4633, 0.482, 0.8102], ["Ga", 0.3743, 0.5032, 0.3791], ["Ga", 0.2582, 0.6225, 0.7741], ["O", 0.0196, 0.2238, 0.6915], ["Ga", 0.9567, 0.2021, 0.394], ["Ga", 0.1159, 0.7233, 0.6381], ["O", 0.9719, 0.6216, 0.5955], ["Si", 0.5654, 0.7782, 0.6536], ["O", 0.7291, 0.6753, 0.8668], ["O", 0.2147, 0.3693, 0.9022], ["O", 0.3629, 0.5723, 0.5409], ["O", 0.8108, 0.0601, 0.4046], ["Ga", 0.5479, 0.9699, 0.5047], ["Ga", 0.2609, 0.5884, 0.6709], ["O", 0.4904, 0.2795, 0.564], ["O", 0.2499, 0.4345, 0.6508], ["O", 0.7781, 0.0813, 0.6157], ["Ga", 0.3096, 0.6904, 0.5529], ["O", 0.9723, 0.7855, 0.5028], ["O", 0.0877, 0.9168, 0.3778], ["Ga", 0.1709, 0.1911, 0.7907], ["O", 0.4998, 0.0299, 0.4439], ["O", 0.2816, 0.235, 0.8436], ["O", 0.2322, 0.9643, 0.4677], ["Ga", 0.4262, 0.4882, 0.6359], ["O", 0.5336, 0.8879, 0.6673], ["O", 0.6698, 0.256, 0.7747], ["O", 0.6792, 0.7187, 0.5021], ["Ga", 0.8888, 0.4414, 0.8545], ["Ga", 0.5472, 0.6925, 0.5474], ["O", 0.5095, 0.4944, 0.6968], ["O", 0.2564, 0.3621, 0.4122], ["Ga", 0.7151, 0.8212, 0.759], ["O", 0.7518, 0.418, 0.3352], ["Ga", 0.1811, 0.687, 0.445], ["Ga", 0.3856, 0.1007, 0.4398], ["O", 0.6973, 0.7447, 0.3933], ["Ga", 0.5676, 0.6341, 0.8418], ["O", 0.9535, 0.5225, 0.5043], ["Ga", 0.3619, 0.4036, 0.8707], ["O", 0.5057, 0.2733, 0.4549], ["Si", 0.3959, 0.7639, 0.3607], ["Si", 0.5267, 0.0348, 0.3833], ["Ga", 0.3598, 0.8776, 0.7266], ["Si", 0.512, 0.8549, 0.8225], ["O", 0.2353, 0.7492, 0.5069], ["Ga", 0.2024, 0.7166, 0.2846], ["O", 0.2465, 0.3227, 0.7415], ["O", 0.9673, 0.734, 0.7744], ["Ga", 0.3979, 0.4722, 0.7477], ["Ga", 0.11, 0.3764, 0.8566], ["O", 0.543, 0.5262, 0.582], ["O", 0.1024, 0.5172, 0.4263], ["Ga", 0.4751, 0.1311, 0.5907], ["O", 0.2362, 0.0631, 0.5609], ["Ga", 0.6457, 0.0542, 0.6589], ["O", 0.1911, 0.6559, 0.9037], ["Ga", 0.1156, 0.8997, 0.7922], ["O", 0.0724, 0.854, 0.6604], ["O", 0.7184, 0.6725, 0.7721], ["O", 0.7058, 0.1324, 0.5198], ["O", 0.6867, 0.4681, 0.5233], ["Ga", 0.7541, 0.8987, 0.422], ["O", 0.4381, 0.019, 0.5381], ["O", 0.0466, 0.7154, 0.4263], ["O", 0.3642, 0.3145, 0.6287], ["Ga", 0.3448, 0.2039, 0.6791], ["O", 0.4347, 0.6522, 0.6376], ["O", 0.2947, 0.1757, 0.4136], ["Ga", 0.6796, 0.5913, 0.7094], ["O", 0.7212, 0.325, 0.88], ["O", 0.1034, 0.4478, 0.5243], ["O", 0.9107, 0.9108, 0.4471], ["O", 0.6387, 0.7555, 0.6988], ["O", 0.1739, 0.842, 0.3082], ["O", 0.4471, 0.5824, 0.8927], ["O", 0.2184, 0.4759, 0.3335], ["O", 0.6239, 0.1636, 0.6193], ["O", 0.888, 0.8566, 0.5823], ["Ga", 0.0179, 0.5082, 0.5692], ["Ga", 0.3821, 0.3343, 0.4489], ["Ga", 0.8101, 0.0895, 0.4836], ["Ga", 0.6748, 0.3852, 0.4654], ["Ga", 0.3035, 0.2342, 0.5647], ["O", 0.4391, 0.6698, 0.382], ["Ga", 0.2487, 0.9952, 0.3396], ["Ga", 0.9173, 0.8328, 0.6474], ["O", 0.133, 0.8664, 0.8565], ["O", 0.6589, 0.9286, 0.469], ["O", 0.7949, 0.3499, 0.4402], ["O", 0.3703, 0.0826, 0.646], ["O", 0.9546, 0.2443, 0.4613], ["O", 0.4494, 0.8055, 0.8755], ["Ga", 0.907, 0.6269, 0.477], ["Si", 0.7844, 0.5444, 0.3069], ["O", 0.896, 0.3612, 0.5955], ["O", 0.8349, 0.9781, 0.7665], ["O", 0.0952, 0.0304, 0.7757], ["O", 0.6477, 0.8054, 0.6018], ["O", 0.2203, 0.857, 0.5944], ["Ga", 0.6517, 0.6228, 0.4443], ["O", 0.411, 0.239, 0.739], ["O", 0.1558, 0.2588, 0.5763], ["O", 0.2845, 0.7651, 0.393], ["Ga", 0.2399, 0.241, 0.3623], ["O", 0.0666, 0.267, 0.8018], ["O", 0.2492, 0.5294, 0.8294], ["O", 0.7615, 0.5599, 0.4385], ["H", 0.9128, 0.5386, 0.2497], ["H", 0.4569, 0.3949, 0.322], ["H", 0.2621, 0.5437, 0.3097], ["H", 0.2036, 0.6361, 0.208], ["H", 0.3389, 0.1988, 0.8407], ["H", 0.4992, 0.347, 0.923], ["H", 0.7283, 0.6411, 0.8993], ["H", 0.716, 0.2458, 0.8879]]}, "structure_after_r2scan": {"lattice_angstrom": [[12.271, 0.0, 0.0], [-6.135, 10.627, 0.0], [0.0, 0.0, 26.973]], "sites_fractional": [["Mo", 0.2393, 0.7467, 0.0626], ["Te", 0.9069, 0.4119, 0.996], ["Te", 0.9069, 0.4117, 0.1299], ["Mo", 0.4051, 0.0764, 0.0639], ["Te", 0.0729, 0.7455, 0.9957], ["Te", 0.0725, 0.7461, 0.1294], ["Mo", 0.2362, 0.2435, 0.0646], ["Te", 0.9052, 0.9111, 0.9964], ["Te", 0.9068, 0.911, 0.1308], ["Mo", 0.4128, 0.5791, 0.0647], ["Te", 0.0695, 0.24, 0.9966], ["Te", 0.0699, 0.2436, 0.131], ["Mo", 0.5702, 0.9101, 0.0639], ["Te", 0.2454, 0.578, 0.9985], ["Te", 0.2407, 0.5772, 0.1274], ["Mo", 0.5716, 0.4092, 0.0644], ["Te", 0.2392, 0.079, 0.9968], ["Te", 0.2376, 0.0763, 0.1304], ["Mo", 0.7401, 0.7464, 0.0641], ["Te", 0.4035, 0.409, 0.9993], ["Te", 0.4061, 0.4094, 0.1316], ["Mo", 0.905, 0.0763, 0.0642], ["Te", 0.5747, 0.7463, 0.9971], ["Te", 0.5754, 0.7468, 0.1315], ["Mo", 0.7402, 0.2463, 0.0634], ["Te", 0.4055, 0.9118, 0.996], ["Te", 0.4036, 0.9096, 0.1307], ["Mo", 0.9079, 0.5783, 0.063], ["Te", 0.571, 0.2426, 0.9978], ["Te", 0.5729, 0.2433, 0.1307], ["Mo", 0.0715, 0.911, 0.0629], ["Te", 0.7386, 0.5779, 0.9977], ["Te", 0.7404, 0.578, 0.1301], ["Mo", 0.0707, 0.4074, 0.0626], ["Te", 0.7384, 0.0772, 0.9973], ["Te", 0.738, 0.078, 0.1301], ["Ga", 0.9712, 0.3931, 0.4725], ["Ga", 0.006, 0.6081, 0.7501], ["O", 0.3642, 0.3743, 0.3308], ["Ga", 0.7601, 0.1977, 0.5802], ["Ga", 0.1871, 0.979, 0.6254], ["O", 0.0492, 0.1482, 0.363], ["Ga", 0.2502, 0.907, 0.5315], ["O", 0.1777, 0.603, 0.6051], ["O", 0.7447, 0.0994, 0.7135], ["O", 0.3563, 0.5918, 0.7321], ["O", 0.8748, 0.6625, 0.34], ["O", 0.1626, 0.1066, 0.6612], ["Ga", 0.0136, 0.9924, 0.3389], ["O", 0.9829, 0.589, 0.6845], ["O", 0.8578, 0.8905, 0.3188], ["O", 0.0525, 0.5893, 0.3297], ["Ga", 0.3124, 0.6286, 0.8885], ["O", 0.1198, 0.4931, 0.7272], ["Ga", 0.107, 0.7106, 0.8605], ["O", 0.6349, 0.1405, 0.3636], ["O", 0.4677, 0.8002, 0.54], ["O", 0.7918, 0.6614, 0.6622], ["O", 0.3301, 0.7155, 0.3024], ["O", 0.1011, 0.6109, 0.2286], ["O", 0.9595, 0.356, 0.8757], ["O", 0.7314, 0.4622, 0.7141], ["Ga", 0.6449, 0.0908, 0.7653], ["Ga", 0.8204, 0.6409, 0.8175], ["O", 0.3911, 0.7959, 0.779], ["Ga", 0.0973, 0.3386, 0.7394], ["Ga", 0.142, 0.2458, 0.6454], ["O", 0.186, 0.0873, 0.3152], ["Ga", 0.0379, 0.7231, 0.3577], ["O", 0.6662, 0.5722, 0.305], ["O", 0.8476, 0.9948, 0.5287], ["Ga", 0.4055, 0.0997, 0.7678], ["Ga", 0.8497, 0.8399, 0.5151], ["O", 0.5989, 0.9931, 0.8192], ["Ga", 0.8784, 0.0582, 0.7108], ["Si", 0.5942, 0.4197, 0.5736], ["O", 0.9227, 0.3094, 0.3616], ["Ga", 0.5748, 0.3095, 0.8468], ["Ga", 0.761, 0.7273, 0.335], ["O", 0.4939, 0.0337, 0.729], ["O", 0.4466, 0.1569, 0.8316], ["Ga", 0.835, 0.5358, 0.6448], ["Ga", 0.2143, 0.3936, 0.5373], ["Ga", 0.8053, 0.9492, 0.596], ["O", 0.3118, 0.3251, 0.5113], ["Si", 0.7396, 0.3957, 0.7637], ["O", 0.5816, 0.7706, 0.8103], ["O", 0.484, 0.4859, 0.4268], ["Ga", 0.068, 0.4663, 0.3601], ["Ga", 0.0472, 0.8741, 0.4477], ["O", 0.2458, 0.7336, 0.6872], ["O", 0.6884, 0.452, 0.8086], ["O", 0.1363, 0.6667, 0.794], ["O", 0.2625, 0.9404, 0.7555], ["O", 0.8871, 0.4502, 0.7808], ["O", 0.3863, 0.0369, 0.3687], ["O", 0.9196, 0.6003, 0.8626], ["O", 0.8726, 0.952, 0.6613], ["O", 0.8319, 0.5396, 0.2522], ["Ga", 0.7632, 0.2971, 0.3739], ["O", 0.4998, 0.8934, 0.3612], ["O", 0.5068, 0.3822, 0.8898], ["O", 0.6801, 0.4248, 0.6189], ["O", 0.4567, 0.4792, 0.8112], ["Ga", 0.3613, 0.4907, 0.3794], ["Ga", 0.2498, 0.615, 0.7753], ["O", 0.0117, 0.2145, 0.692], ["Ga", 0.9461, 0.1896, 0.3956], ["Ga", 0.1069, 0.7121, 0.6382], ["O", 0.9617, 0.6107, 0.5954], ["Si", 0.5549, 0.7699, 0.6532], ["O", 0.7219, 0.6702, 0.8658], ["O", 0.2091, 0.3618, 0.9019], ["O", 0.3532, 0.5618, 0.5406], ["O", 0.8005, 0.0475, 0.4067], ["Ga", 0.5354, 0.9579, 0.5047], ["Ga", 0.252, 0.5783, 0.6719], ["O", 0.4808, 0.2689, 0.5644], ["O", 0.2409, 0.4254, 0.6499], ["O", 0.7653, 0.0687, 0.6153], ["Ga", 0.2988, 0.6787, 0.5533], ["O", 0.959, 0.7713, 0.5035], ["O", 0.0775, 0.9027, 0.3784], ["Ga", 0.1674, 0.1851, 0.79], ["O", 0.4843, 0.0152, 0.4437], ["O", 0.2786, 0.2304, 0.8424], ["O", 0.2194, 0.9507, 0.4682], ["Ga", 0.4173, 0.4785, 0.6365], ["O", 0.5207, 0.8788, 0.6652], ["O", 0.6663, 0.2479, 0.7729], ["O", 0.6672, 0.7062, 0.5024], ["Ga", 0.886, 0.4384, 0.8551], ["Ga", 0.5363, 0.6829, 0.5476], ["O", 0.5015, 0.4871, 0.6971], ["O", 0.2441, 0.3493, 0.4127], ["Ga", 0.704, 0.8117, 0.7596], ["O", 0.7409, 0.406, 0.3366], ["Ga", 0.1686, 0.6738, 0.4454], ["Ga", 0.3718, 0.0876, 0.4396], ["O", 0.6828, 0.7304, 0.3938], ["Ga", 0.558, 0.6291, 0.8451], ["O", 0.9438, 0.5109, 0.5047], ["Ga", 0.3574, 0.3975, 0.8724], ["O", 0.4931, 0.2603, 0.4548], ["Si", 0.3782, 0.7504, 0.3595], ["Si", 0.512, 0.0207, 0.3832], ["Ga", 0.3517, 0.8695, 0.7254], ["Si", 0.5001, 0.8449, 0.8226], ["O", 0.2252, 0.7374, 0.5069], ["Ga", 0.1804, 0.6941, 0.2832], ["O", 0.2415, 0.3165, 0.7403], ["O", 0.9575, 0.7276, 0.7727], ["Ga", 0.3919, 0.4666, 0.7489], ["Ga", 0.104, 0.3683, 0.8566], ["O", 0.533, 0.5149, 0.5823], ["O", 0.0925, 0.5042, 0.4268], ["Ga", 0.4649, 0.1203, 0.591], ["O", 0.2267, 0.0524, 0.5612], ["Ga", 0.6354, 0.0455, 0.66], ["O", 0.1726, 0.6436, 0.902], ["Ga", 0.1066, 0.8932, 0.7892], ["O", 0.0625, 0.8432, 0.6603], ["O", 0.7109, 0.6647, 0.7708], ["O", 0.6925, 0.1186, 0.5196], ["O", 0.6749, 0.4568, 0.5226], ["Ga", 0.7414, 0.8843, 0.4225], ["O", 0.4275, 0.0081, 0.5383], ["O", 0.0334, 0.7014, 0.4274], ["O", 0.3542, 0.3044, 0.629], ["Ga", 0.335, 0.1936, 0.6795], ["O", 0.4252, 0.6426, 0.6374], ["O", 0.2809, 0.1626, 0.4148], ["Ga", 0.6711, 0.5815, 0.7095], ["O", 0.7184, 0.3229, 0.8792], ["O", 0.0953, 0.4378, 0.5248], ["O", 0.8983, 0.8956, 0.4471], ["O", 0.6296, 0.7511, 0.6986], ["O", 0.1593, 0.8256, 0.3072], ["O", 0.4385, 0.576, 0.8948], ["O", 0.2009, 0.4555, 0.3342], ["O", 0.6143, 0.1541, 0.6193], ["O", 0.8785, 0.846, 0.5824], ["Ga", 0.008, 0.4972, 0.5698], ["Ga", 0.3696, 0.3218, 0.4493], ["Ga", 0.7964, 0.0758, 0.4833], ["Ga", 0.6622, 0.3722, 0.4651], ["Ga", 0.2932, 0.2234, 0.5654], ["O", 0.4214, 0.6562, 0.3814], ["Ga", 0.2356, 0.9784, 0.3382], ["Ga", 0.9078, 0.8235, 0.6479], ["O", 0.1257, 0.8634, 0.8535], ["O", 0.6439, 0.914, 0.4687], ["O", 0.782, 0.3368, 0.4408], ["O", 0.3602, 0.0718, 0.6462], ["O", 0.9429, 0.2324, 0.4625], ["O", 0.434, 0.7936, 0.8747], ["Ga", 0.8933, 0.6126, 0.4778], ["Si", 0.7755, 0.5319, 0.3073], ["O", 0.8875, 0.3473, 0.5942], ["O", 0.8278, 0.9673, 0.7671], ["O", 0.0901, 0.0261, 0.772], ["O", 0.6376, 0.7951, 0.6015], ["O", 0.2108, 0.8462, 0.5946], ["Ga", 0.6392, 0.6096, 0.4447], ["O", 0.4047, 0.2309, 0.7387], ["O", 0.1453, 0.2476, 0.5768], ["O", 0.2692, 0.7539, 0.3929], ["Ga", 0.2274, 0.2271, 0.3629], ["O", 0.062, 0.2588, 0.8014], ["O", 0.241, 0.523, 0.8304], ["O", 0.7495, 0.5476, 0.4383], ["H", 0.907, 0.5342, 0.247], ["H", 0.4424, 0.3829, 0.319], ["H", 0.2355, 0.5061, 0.3047], ["H", 0.1548, 0.5983, 0.2058], ["H", 0.334, 0.1923, 0.8404], ["H", 0.5129, 0.3643, 0.9244], ["H", 0.7312, 0.6509, 0.9001], ["H", 0.7151, 0.2473, 0.8916]]}, "definitions": "The barrier for holes is the channel's valence edge less the insulator's, and that for electrons is the insulator's conduction edge less the channel's. By our own rule, the glass's valence edge passes over one filled level for every 20 anions, which in oxides usually puts it 0.2 to 0.7 eV under the highest, and with nitrogen can put it further. Its conduction edge passes over up to as many empty levels that are spread over fewer than ten atoms.", "run_times": ["r²SCAN and HSE06 on the channel in our DFT code, 2 runs (3 to 12 atoms): 17 to 235 s each on 16 vCPUs (AMD EPYC, Intel Xeon).", "melt, quench and vibrations of the glass with PET-MAD, 6 runs (125 atoms): 2,671 to 3,158 s each on 4 vCPUs (AMD EPYC).", "r²SCAN relaxation of the glass in our DFT code, 6 runs (125 atoms): 157 to 601 s each on 16 vCPUs (AMD EPYC, Intel Xeon).", "levels of the glass in our DFT code, once with HSE06 and twice with dielectric-dependent PBE0, 6 runs (125 atoms): 372 to 672 s each on 16 vCPUs (AMD EPYC).", "melt and quench of the film with PET-MAD, 16 runs (183 atoms): 2,686 to 5,617 s each on 4 vCPUs (AMD EPYC).", "relaxation of the sheet on the film with PET-MAD and D3, 16 runs (219 atoms): 542 to 863 s each on 4 vCPUs (AMD EPYC).", "r²SCAN+rVV10 relaxation of the stack in our DFT code, 16 runs (219 atoms): 113 to 386 s each on 16 vCPUs (AMD EPYC, Intel Xeon)."]}